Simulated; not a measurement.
{"formula": "Mg2Sn", "space_group": "Fm-3m", "property": "dielectric response", "method": {"name": "r²SCAN perturbation theory, at 0 K", "program": "dft", "known_error": "In our tests against measurements, in r²SCAN, electronic permittivities of main-group and closed-shell compounds were typically 4% too high (65 crystals), and static ones from 20 to 40 were 16% off (20, mostly measured at room temperature)."}, "notes": ["The indices and the reflectance, at normal incidence, hold well below the gap and above the vibrations, and the polarisability is by Clausius and Mossotti's relation.", "The listed frequencies are harmonic, at Γ and transverse, with each degenerate set given once. Stability away from Γ wasn't calculated.", "The remaining notes are on the crystal's structure and ground state.", "With spin–orbit coupling a gap in r²SCAN is usually too narrow, so it needn't be nearer the real one than the gap without."], "caution": "Some of these results are doubtful; see the notes after them.", "values": {"static_permittivity": 22.1, "electronic_permittivity": 15.2, "ionic_permittivity": 6.94, "refractive_index": 3.9, "principal_refractive_indices": [3.897, 3.897, 3.897], "birefringence": 0.0, "reflectance_below_the_gap": 0.35, "electronic_polarisability_Å3_per_formula_unit": 15.2, "static_permittivity_tensor": [[22.1, 0, 0], [0, 22.1, 0], [0, 0, 22.1]], "electronic_permittivity_tensor": [[15.2, 0, 0], [0, 15.2, 0], [0, 0, 15.2]], "born_charges_e": [{"site": "Mg", "mean": 1.87}, {"site": "Sn", "mean": -3.74}], "infrared_active_frequencies_cm-1": [193], "permittivity_that_each_adds": [6.94], "other_optical_frequencies_cm-1": [225], "highest_polar_longitudinal_frequency_cm-1": 233}, "measured": ["The measured highest Raman-active phonon that isn't an LO mode is 221 cm⁻¹, at room temperature, by Raman scattering, on a polycrystal (Yasseri et al., Physica Status Solidi (RRL) – Rapid Research Letters, 2020).", "The measured electronic permittivity is 16.4, from the near-infrared refractive index (quoted by Geick, MIT Research Laboratory of Electronics Quarterly Progress Report No. 79, 1965).", "A measured frequency includes anharmonicity, which a harmonic one leaves out, and a mode that the measurement doesn't see can lie higher.", "Measured: electronic permittivity 15.5.", "Measured: refractive index 3.94.", "Measured: refractive index 4.2 (at 550 nm, approximate value).", "Measured: static permittivity 23.75."], "structure": {"cell": {"a": 6.761}, "sites": [["Mg", "8c", 0.25, 0.25, 0.25], ["Sn", "4a", 0, 0, 0]], "relaxed_in": "r²SCAN", "starting_structure": "a measured one from the Crystallography Open Database"}, "ground_state": {"method": "r²SCAN", "program": "dft", "energy_above_hull_meV_per_atom": 0, "magnetic_order": "none"}, "notes_on_the_results": {"notes": ["The ions' part of the static permittivity comes from the vibration at 193 cm⁻¹, whose kinetic energy is 71% Mg and 29% Sn.", "The lowest optical vibration's kinetic energy is 71% Mg and 29% Sn, and the highest one's 100% Mg.", "Spin–orbit coupling closes the gap in r²SCAN, so these values, which leave it out, may be far off.", "With so narrow a gap the electronic permittivity can be far off.", "The structure's symmetry forbids piezoelectricity.", "The remaining notes are on the crystal's structure and ground state.", "In r²SCAN, a gap as narrow as this crystal's is often half the real one, or less."]}, "run_times": {"this_property": ["r²SCAN DFPT Γ-point phonons, permittivity and Born charges with their ground state (3 atoms, 6×6×6 k-mesh, 10×10×10 k-mesh for the field's response in a reduced basis): 60 s on 4 vCPUs (AMD EPYC)."]}}